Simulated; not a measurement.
{"formula": "Cu3Si", "space_group": "I4/mmm", "property": "core-level shift in X-ray photoemission", "of": {"line": "Si 2p", "reference": "silicon, in space group 227"}, "method": {"name": "r²SCAN without spin–orbit coupling, with a core electron lifted to the Fermi level on one atom in a supercell of 64 atoms, and the valence electrons relaxed (ΔSCF). Our own script subtracts the reference crystal's result", "program": "VASP 6.6.1, with our DFT code and pydefect 0.10.1 for a charged supercell's images", "known_error": "In our tests on 43 lines of metals it missed the measured shifts by 0.3 eV on average, and Pd's and Pt's in intermetallics were about 0.6 too high."}, "notes": ["The reference is counted from its valence band's top, so the shift is higher than it would be from its Fermi level, by up to its gap. The reference's hole is corrected for its periodic images, and that is subtracted with it.", "A positive shift is a higher binding energy than the reference's. The initial-state part is from the level's depth in the ground state, and the screening part is positive where the hole is screened less well than in the reference. Satellites, vibrations and surfaces are left out.", "The level's depth is from the crystal's own cell, and the screening part from two runs of the supercell with the same settings, with the hole and without. There the hole's atom is a species of its own, and the others may have softer PAW files.", "The reference was calculated at its measured structure."], "caution": "The crystal's structure or ground state is in some doubt; see the notes after the results.", "structure": {"cell": {"a": 3.594, "c": 7.176}, "sites": [["Cu", "2a", 0, 0, 0], ["Cu", "4d", 0, 0.5, 0.25], ["Si", "2b", 0, 0, 0.5]], "relaxed_in": "r²SCAN", "starting_structure": "a calculated one from the Alexandria database"}, "values": {"binding_energy_from_the_fermi_level_eV": 99.64, "binding_energy_shift_eV": 0.85, "initial_state_part_eV": 1.37, "screening_part_eV": -0.53, "counted_from": "the Fermi level", "reference_counted_from": "the valence band's top"}, "ground_state": {"method": "r²SCAN", "program": "our DFT code", "energy_above_hull_meV_per_atom": 35, "magnetic_order": "none"}, "notes_on_the_results": {"notes": ["The remaining notes are on the crystal's structure and ground state.", "Another structure of this formula, one built by analogy in space group Pmmn, lies 22 meV per atom below the crystal."]}, "run_times": {"this_property": ["Our DFT code, r²SCAN DFPT permittivity and Born charges with their ground state (2 atoms, 9×9×9 k-mesh, further k-points of its own for the field's response): 3 s on 4 vCPUs (AMD EPYC).", "pydefect, image-charge correction: 2 s on 4 vCPUs (AMD EPYC).", "Its runs, timed or not, include those on its reference."]}}